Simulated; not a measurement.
{"formula": "CaCr2(PO4)2", "space_group": "P-1", "property": "surface energy and band edges", "of": {"face": "(0 0 1)", "terminations": ["half a plane of Cr, with O at 0.46 Å and O at 0.82 Å beneath it as cut", "half a plane of Cr, with O at 0.54 Å beneath it as cut"]}, "method": {"name": "r²SCAN+U (U = 1 eV on Cr) on a slab", "program": "dft", "known_error": "Magnets with a gap are untested, and on ten faces of other crystals ionisation energies were on average 0.8 eV too low in r²SCAN and 0.4 eV off in HSE06, and up to 1.7 and 1.1 too low. No slab in those tests had a U."}, "notes": ["The slab was started in the crystal's magnetic order, and no other was tried at the face.", "The band edges are the crystal's own, and leave out the face's states in the gap, which either side may hold.", "The moments are sizes, for each element's outermost atoms, however deep those lie. Each is within a sphere whose radius is about 0.4 of its atom's shortest bond, so a change in that bond at the face changes the value by that alone.", "The cut leaves half of one plane on each side, and a face that ends in a whole plane can have very different values.", "The slab's two sides differ, so its energy and stress are their means, and any pair of numbers is in the order of the terminations.", "The slab is bare and stoichiometric. A learned potential (PET-OMat) chose its cut and starting positions, from which r²SCAN+U relaxed it, with its middle held. A reconstruction may have been missed.", "The remaining notes are on the crystal's structure and ground state.", "In our tests on oxides, the gap in r²SCAN with a U missed measured ones by 0.5 eV on average, and was about as often too wide as too narrow.", "r²SCAN+U can choose the wrong magnetic order, or give one to a crystal that really has none.", "With a U, an order of the d orbitals can distort a crystal far more than it really does."], "caution": "Some of these results are doubtful; see the notes after them.", "values": {"mean_surface_energy_J_per_m2": 0.71, "ionisation_energy_eV": [5.12, 5.02], "electron_affinity_eV": [3.08, 2.98], "filled_surface_states_above_valence_top_eV": 0.15, "empty_surface_states_below_conduction_bottom_eV": 0.99, "mean_tensile_surface_stress_averaged_over_directions_N_per_m": 0.3, "outer_atoms_move_out_from_slab_middle_A": [{"Cr": -0.69}, {"Cr": -0.65}], "moment_within_spheres_of_topmost_atoms_μB": [{"Cr": 3.06}, {"Cr": 2.92}], "their_moment_within_spheres_in_the_crystal_μB": [{"Cr": 3.14}, {"Cr": 3.14}]}, "structure": {"cell": {"a": 5, "b": 9.129, "c": 14.685, "alpha": 90.59, "beta": 97.26, "gamma": 105.33}, "sites": [["Ca", "2i", 0.1692, 0.3379, 0.1369], ["Ca", "2i", 0.277, 0.8296, 0.6355], ["Cr", "1a", 0, 0, 0], ["Cr", "1g", 0, 0.5, 0.5], ["Cr", "2i", 0.3904, 0.2316, 0.5354], ["Cr", "2i", 0.3942, 0.7388, 0.0394], ["Cr", "2i", 0.4268, 0.7438, 0.2441], ["P", "2i", 0.1287, 0.9224, 0.3925], ["P", "2i", 0.2054, 0.4381, 0.8904], ["P", "2i", 0.3985, 0.4372, 0.3657], ["P", "2i", 0.4262, 0.9302, 0.8682], ["O", "2i", 0.0227, 0.5591, 0.1876], ["O", "2i", 0.0939, 0.3372, 0.9678], ["O", "2i", 0.1021, 0.3948, 0.3941], ["O", "2i", 0.1661, 0.8145, 0.4698], ["O", "2i", 0.187, 0.0814, 0.6238], ["O", "2i", 0.2388, 0.8819, 0.3062], ["O", "2i", 0.24, 0.8385, 0.7875], ["O", "2i", 0.2623, 0.8915, 0.9535], ["O", "2i", 0.2896, 0.0899, 0.4217], ["O", "2i", 0.2899, 0.1061, 0.1065], ["O", "2i", 0.3418, 0.6042, 0.9269], ["O", "2i", 0.4052, 0.6057, 0.552], ["O", "2i", 0.4141, 0.3475, 0.2811], ["O", "2i", 0.4539, 0.3845, 0.8584], ["O", "2i", 0.4824, 0.1031, 0.8564], ["O", "2i", 0.497, 0.6116, 0.3563]], "relaxed_in": "r²SCAN+U (U = 1 eV on Cr)", "starting_structure": "a calculated one from the Materials Project", "slab": {"atoms": 208, "thickness_A": 29.1, "surface_cell": {"a": 9.18, "b": 10.0, "gamma": 106.4}}}, "ground_state": {"method": "r²SCAN+U", "program": "dft", "energy_above_hull_meV_per_atom": 41, "magnetic_order": "antiferromagnetic"}, "notes_on_the_results": {"notes": ["Relaxing moves Cr atoms by up to 1.0 Å, so the values are of a face that has rearranged, and may no longer end as it was cut.", "A calculation of the band edges in HSE06 failed.", "The cut breaks 5.7 Cr–O (2.03 to 2.32 Å) and 4.5 Ca–O (2.27 to 2.30 Å) bonds per nm², besides 1.1 Cr–O (2.72 Å) contacts, for the two new faces together.", "In the slab's middle, the orbitals that have a U started from the crystal's own filling. Near its faces they went on from a thinner slab's, which had started from that too. The free atoms were slightly shaken. Some or all of the outer Cr ions ended in another filling than the crystal's. The outer ions' other fillings weren't searched, and one may lie lower.", "The remaining notes are on the crystal's structure and ground state.", "The crystal's relaxation began in space group C2/c with 52 atoms in the primitive cell, and didn't keep that symmetry."]}, "run_times": {"this_property": ["The learned potential PET-OMat, first guess at the structure, which DFT may not use (104 atoms): 36 s on 4 vCPUs (Intel Xeon).", "The learned potential PET-OMat, screening and relaxations of candidate slabs, 2 runs: 13 s (at most 96 atoms) and 5.9 min (at most 200 atoms, 1 face) on 16 vCPUs.", "r²SCAN+U single point, 7 runs (spin-polarised): from 99 s (104 atoms, 36 k-points) to 16 min (208 atoms, 12 k-points, cell with vacuum) on 16 vCPUs, summing to 48 min.", "r²SCAN+U single point (208 atoms, 36 k-points, spin-polarised, cell with vacuum): 35 min on 32 vCPUs (AMD EPYC).", "r²SCAN+U relaxation in a fixed cell, 3 runs (104 atoms, spin-polarised): from 3.1 min (18 k-points, 7 steps) to 22 min (36 k-points, 7 steps) on 16 vCPUs, summing to 32 min.", "r²SCAN+U relaxation in a fixed cell (208 atoms, 9 k-points, spin-polarised, cell with vacuum, 8 steps): 24 min on 32 vCPUs (Intel Xeon).", "r²SCAN+U single point with band energies, 3 runs (spin-polarised): from 25 s (104 atoms, 4 k-points, bands at 1 k-point) to 27 min (208 atoms, 12 k-points, bands at 14 k-points, cell with vacuum) on 16 vCPUs, summing to 28 min.", "HSE06 single point with band energies (104 atoms, 4 k-points, bands at 1 k-point, spin-polarised): 3.4 min on 32 vCPUs (AMD EPYC).", "HSE06 single point, unfinished (104 atoms, 4 k-points, spin-polarised, cell with vacuum): 20 h on 32 vCPUs (AMD EPYC).", "Together these used 704 vCPU-hours."]}}